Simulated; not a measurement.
{"reaction": "[Zr(OH)₄(H₂O)₂] + C₆H₅NO₂ ⇌ [Zr(C₆H₄NO₂)(OH)₃(H₂O)] + 2 H₂O", "what": "Exchange of hydroxide, oxide or water for C₆H₅NO₂, to give Zr(IV) with 1 × picolinate, at a net charge of 0", "ligand": {"name": "picolinate", "as_a_neutral_molecule": "C₆H₅NO₂", "SMILES_without_its_movable_protons,_and_with_its_donors_numbered": "[n:1]1ccccc1C([O-:2])=[O:3]"}, "about": "An equilibrium in water at 25 °C and infinite dilution, of the sort that decides what wet etches, cleans and polishes dissolve and keep in solution. A complex here has one central atom, and is given in its lowest form found, with whatever number of bound waters that has. Ions and ligands are crossed to fill series, so many of these species would really precipitate, polymerise or react further, or form too slowly to be seen, and none of that is considered.", "series": ["Exchange of hydroxide, oxide or water for C₆H₅NO₂, to give M(IV) with 1 × picolinate, at a net charge of 0", "Exchange of hydroxide, oxide or water for L, with a charge of 0, to give Zr(IV) with 1 × L, at a net charge of 0", "Exchange of hydroxide, oxide or water for C₆H₅NO₂, to give Zr(IV) with n × picolinate, at a net charge of 0", "Exchange of hydroxide, oxide or water for C₆H₅NO₂, to give Zr(IV) with 1 × picolinate, at a net charge of q"], "method": {"solvent": "There are two models of the water, both inside a continuum. The fuller one gives each solute 12 explicit outer waters, beyond any that are bound to its centre. The other has no outer waters. The continuum has no hydrogen bonds, and hydrates small or highly charged ions too weakly, so without outer waters a reaction that neutralises charge is often too favourable by many powers of ten.", "structures": "The learned potential OrbMol-v2, with a cheap continuum and corrections from DFT, searched the number of bound waters, the donors, the protons' places, the shape and the conformation. The lowest forms were then relaxed in B3LYP-D4 by PySCF, in C-PCM water with SMD's radii, with def2-SVP on H to F, def2-TZVP on heavier atoms (less the main groups' f functions), and diffuse functions on N, chalcogens and halogens. They were ranked by their free energy in ωB97M-V, the main method, less 8 kJ/mol for each bound water, which is our estimate of its gain from outer waters. The lowest was given outer waters, as were any close second and any likely form with one or two more bound waters, which may last only among outer ones. The lowest of those was then taken, by that method and the potential's vibrations, or by DFT's own where those were in doubt. It's used in every method. The model with no outer waters uses the form from which that cluster was begun, which needn't be its own lowest. Except under its clusters, a species is described below as it is with no outer waters.", "outer_waters": "The learned potential searched about 250 arrangements of the outer waters on that form, and B3LYP-D4 relaxed the whole of the likeliest cluster in which the solute keeps its protons and ligands. Its vibrations are from one-sided differences of DFT's forces, less the potential's estimate of their anharmonic error. A solute X has the chemical potential of X(H₂O)₁₂, less that of (H₂O)₁₂ at a twelfth of the liquid's concentration. One minimum so stands for the liquid's many arrangements. Bound waters may come off as it relaxes, which leaves more than 12 outer ones, and those further ones are subtracted at water's own chemical potential. The solute's conformation isn't searched again among the waters, so it may keep an inner hydrogen bond that they would really open. A free ligand, or an ion with only water's ligands, usually has the mean of two or three independent searches. Any CCSD(T) value with outer waters is ωB97M-V's, plus what CCSD(T) changes in the reaction without them, in which each proton is for this counted as H₃O⁺ less H₂O. There is none if a species has another form among the waters.", "free_energies": "All methods share the terms for nuclear motion: a rigid rotor with B3LYP-D4's unscaled harmonic vibrations, from differences of its forces, with Grimme's free-rotor entropy for modes under about 100 cm⁻¹. Small imaginary wavenumbers, which waters' nearly free turns often give, count as real. The terms include the spin's multiplicity and the symmetry number, which for a complex and its clusters is that of its donors on the nearest ideal polyhedron, halved if it's chiral and its ligand isn't. A linear complex has the whole molecule's, if that is larger. Other forms, conformers and orbital degeneracy aren't counted. Solutes are at 1 mol/L, and water is the pure liquid.", "stand_ins": "So it searched again, with a closed-shell element standing in for the centre, for the outer waters of [Zr(OH)₄(H₂O)₂], and for the outer waters of [Zr(C₆H₄NO₂)(OH)₃(H₂O)]. DFT relaxed both results with the real element, and the second was taken if it was clearly lower or a new form.", "energies": "Final energies are single points by PySCF, in the def2-TZVPD basis with density fitting, in SMD's continuum of water at 25 °C, with SMD18's radii for Br and I and at least 2 Å for each metal. Elements past Kr have def2's scalar-relativistic core potentials, and there is no other relativity, no spin–orbit coupling and no counterpoise correction. The second continuum is C-PCM, with 1.2 times the van der Waals radii (1.32 Å for H, and at least 2.4 Å for metals) and no surface tensions. The values in a vacuum are on the same structures. There most ions with two or more negative charges don't bind their last electrons, which only the basis holds in. CCSD(T) is a composite estimate of its basis limit in a vacuum, with ωB97M-V's solvation energy added: Hartree–Fock in quadruple zeta, MP2's correlation extrapolated from triple and quadruple zeta (both by PySCF), and Psi4's DLPNO-CCSD(T) less its local MP2 in triple zeta, with its normal cut-offs, but for a tight one on pairs and looser ones on triples. The bases are jun-cc-pV(n+d)Z for H, B to F and Al to Cl, cc-pwCVnZ for the d block, and aug-cc-pwCVnZ less its highest diffuse shell for the heavier p block, with core potentials from Cu on. The d block's outer cores and the heavier p block's d shells are correlated, and other cores are frozen. On 14 small reactions of ours, the local approximation was 0.014 eV (0.6% of their mean size) from canonical CCSD(T) on average, and at most 0.04 eV (3%), and bound every complex a little too weakly. ", "water": "With outer waters, a water molecule's chemical potential is the step from (H₂O)₁₂ to (H₂O)₁₃, by the means of about 16 searches of each. Without them, it's that of one molecule in the continuum, at 55.34 mol/L.", "properties": "Charges, spins and Wiberg's bond orders are of ωB97M-V's orbitals in SMD, in intrinsic atomic orbitals that are built on the free atoms' Hartree–Fock orbitals. The frontier levels are that calculation's too, where the lowest empty one is often a diffuse state, and the dipole is about the centre of mass.", "tests": "Of 464 species that were searched again with twice the starts, 13 came out over 14 kJ/mol lower with outer waters, which is 2.5 powers of ten in a constant, and 13 as much higher. The largest fall was 25 kJ/mol. Of 925 searches of outer waters on ions that had several, 1 ended over 25 kJ/mol above their middle one, or the lower of two. Such a stray is left out, but wouldn't be noticed in a complex with a ligand, which nearly always has only one. In 189 reactions with no outer waters, ωB97M-V/def2-QZVPPD was 2.9 kJ/mol from the main method on average (4.2% of their free energies' mean size). In 189 reactions with no outer waters, ωB97M-V by Psi4 was 0.9 kJ/mol from the main method on average (1.3% of their free energies' mean size).", "runs": "The runs below include those on rival forms, whose warnings needn't apply to the forms that are used."}, "results": [{"model": "with 12 outer waters", "equation": "[Zr(OH)₄(H₂O)₂] + C₆H₅NO₂ ⇌ [Zr(C₆H₄NO₂)(OH)₃(H₂O)] + 2 H₂O", "known_error": "We found too few measured constants of this sort to check it. As a rough guide, this is the check of our binding constants. Against 553 binding constants that were measured, or follow from measured constants, ωB97M-V's values with 12 outer waters were 2.5 powers of ten off on average (50% of their mean size), with a mean error of +1.8.", "scatter": "Independent searches of one solute's outer waters scatter by about 6 kJ/mol, which here is a standard deviation of about 1.3 in the value.", "log₁₀ K of exchange": {"ωB97M-V": 7.0, "PBE0-D3(BJ)": 8.1, "r²SCAN-D4": 5.9, "CCSD(T)": 8.2}, "agreement": "The 4 methods agree in sign, and span 2.3, or 33% of ωB97M-V's value. They share the structures and the model of the water, whose errors aren't in that spread."}, {"model": "with no outer waters", "equation": "[Zr(OH)₄(H₂O)₂] + C₆H₅NO₂ ⇌ [Zr(C₆H₄NO₂)(OH)₃(H₂O)] + 2 H₂O", "known_error": "We found too few measured constants of this sort to check it. As a rough guide, this is the check of our binding constants. Against 553 binding constants that were measured, or follow from measured constants, ωB97M-V's values with no outer waters were 9.3 powers of ten off on average (185% of their mean size), with a mean error of +9.3.", "log₁₀ K of exchange": {"ωB97M-V": 9.5, "PBE0-D3(BJ)": 9.6, "r²SCAN-D4": 8.4, "LC-ωPBE-D3(BJ)": 10.1, "CCSD(T)": 10.6}, "agreement": "The 5 methods agree in sign, and span 2.2, or 23% of ωB97M-V's value. They share the structures and the model of the water, whose errors aren't in that spread.", "in_another_continuum": {"ωB97M-V in C-PCM": 11.5}}], "free_energy's_parts_kJ_per_mol": {"ωB97M-V energy in a vacuum": -134.7, "ωB97M-V SMD solvation": 88.9, "B3LYP-D4 nuclear motion, with spin and symmetry": -8.3, "total with no outer waters": -54.1, "ωB97M-V change to the model with outer waters": 14.1, "total with 12 outer waters": -40.0}, "species": [{"species": "[Zr(OH)₄(H₂O)₂]", "spin": "singlet", "coordination_number": 6, "shape": "distorted octahedral", "opposite_each_other": ["H₂O and OH", "H₂O and OH", "OH and OH"], "bonds_to_the_centre": [{"donor": "OH", "B3LYP-D4_lengths_Å": [2.015, 2.015, 2.033, 2.061], "ωB97M-V_bond_orders": [0.83, 0.83, 0.79, 0.7]}, {"donor": "H₂O", "B3LYP-D4_lengths_Å": [2.362, 2.386], "ωB97M-V_bond_orders": [0.27, 0.25]}], "ωB97M-V_charges_e": {"Zr": 1.71, "H₂O, on average": 0.15, "OH, on average": -0.51}, "most_positive_proton": {"on": "O", "ωB97M-V_charge_e": 0.434, "B3LYP-D4_bond_length_Å": 0.97}, "ωB97M-V_levels_eV": {"highest filled": -10.62, "lowest empty": 0.563}, "ωB97M-V_dipole_D": 12.21, "ωB97M-V_SMD_solvation_energy_kJ_per_mol": -176.8, "CCSD_T1_diagnostic": 0.0161, "B3LYP-D4_zero_point_energy_kJ_per_mol": 250.1, "symmetry_number": 2, "searched": {"relaxations by the learned potential": 264, "constitutions ranked by DFT": 14, "forms that DFT began to relax": 6}, "other_forms": [{"form": "[Zr(OH)₄(H₂O)]", "spin": "singlet", "shape": "trigonal bipyramidal", "donors": {"OH": 4, "H₂O": 1}, "free_energy_above_it_with_no_outer_waters_kJ_per_mol": {"ωB97M-V": 7.4, "PBE0-D3(BJ)": 0.7, "r²SCAN-D4": 7.3, "LC-ωPBE-D3(BJ)": 3.1}}, {"form": "[Zr(OH)₄(H₂O)₃]", "spin": "singlet", "shape": "capped octahedral", "donors": {"H₂O": 3, "OH": 4}, "free_energy_above_it_with_no_outer_waters_kJ_per_mol": {"ωB97M-V": 27.1, "PBE0-D3(BJ)": 32.0, "r²SCAN-D4": 24.3, "LC-ωPBE-D3(BJ)": 34.2}}], "its_clusters_with_outer_waters": [{"hydrogen_bonds_given_to_the_outer_waters": 7, "hydrogen_bonds_taken_from_them": 5, "ωB97M-V_charge_on_them_e": 0.01, "B3LYP-D4_bonds_to_the_centre_Å": {"OH": [2.018, 2.043, 2.054, 2.1], "H₂O": [2.294, 2.315]}, "ωB97M-V_chemical_potential_less_that_with_no_outer_waters_kJ_per_mol": -18.4}, {"hydrogen_bonds_given_to_the_outer_waters": 7, "hydrogen_bonds_taken_from_them": 4, "ωB97M-V_charge_on_them_e": 0.1, "B3LYP-D4_bonds_to_the_centre_Å": {"OH": [2.018, 2.028, 2.04, 2.074], "H₂O": [2.307, 2.366]}, "ωB97M-V_chemical_potential_less_that_with_no_outer_waters_kJ_per_mol": -4.7}, {"hydrogen_bonds_given_to_the_outer_waters": 8, "hydrogen_bonds_taken_from_them": 7, "ωB97M-V_charge_on_them_e": -0.05, "B3LYP-D4_bonds_to_the_centre_Å": {"OH": [2.003, 2.031, 2.077, 2.115], "H₂O": [2.304, 2.339]}, "ωB97M-V_chemical_potential_less_that_with_no_outer_waters_kJ_per_mol": -9.5}]}, {"species": "C₆H₅NO₂", "spin": "singlet", "the_ligands'_movable_protons_are_on": {"ring N": 1}, "most_positive_proton": {"on": "N", "ωB97M-V_charge_e": 0.381, "B3LYP-D4_bond_length_Å": 1.028}, "ωB97M-V_most_negative_donor's_charge_e": -0.73, "ωB97M-V_levels_eV": {"highest filled": -10.221, "lowest empty": -0.222}, "ωB97M-V_dipole_D": 16.2, "ωB97M-V_SMD_solvation_energy_kJ_per_mol": -129.1, "CCSD_T1_diagnostic": 0.0158, "B3LYP-D4_zero_point_energy_kJ_per_mol": 273.9, "symmetry_number": 1, "searched": {"relaxations by the learned potential": 352, "constitutions ranked by DFT": 4, "forms that DFT began to relax": 4}, "its_clusters_with_outer_waters": [{"hydrogen_bonds_given_to_the_outer_waters": 1, "hydrogen_bonds_taken_from_them": 3, "ωB97M-V_charge_on_them_e": -0.12, "ωB97M-V_chemical_potential_less_that_with_no_outer_waters_kJ_per_mol": 2.3}, {"hydrogen_bonds_given_to_the_outer_waters": 1, "hydrogen_bonds_taken_from_them": 4, "ωB97M-V_charge_on_them_e": -0.17, "ωB97M-V_chemical_potential_less_that_with_no_outer_waters_kJ_per_mol": 5.0}, {"hydrogen_bonds_given_to_the_outer_waters": 1, "hydrogen_bonds_taken_from_them": 3, "ωB97M-V_charge_on_them_e": -0.11, "ωB97M-V_chemical_potential_less_that_with_no_outer_waters_kJ_per_mol": -0.5}]}, {"species": "[Zr(C₆H₄NO₂)(OH)₃(H₂O)]", "spin": "singlet", "coordination_number": 6, "shape": "distorted octahedral", "opposite_each_other": ["H₂O and OH", "OH and carboxyl O of C₆H₄NO₂", "OH and ring N of C₆H₄NO₂"], "bonds_to_the_centre": [{"donor": "carboxyl O of C₆H₄NO₂", "B3LYP-D4_lengths_Å": [2.166], "ωB97M-V_bond_orders": [0.46]}, {"donor": "ring N of C₆H₄NO₂", "B3LYP-D4_lengths_Å": [2.408], "ωB97M-V_bond_orders": [0.3]}, {"donor": "OH", "B3LYP-D4_lengths_Å": [1.992, 1.995, 2.004], "ωB97M-V_bond_orders": [0.89, 0.86, 0.86]}, {"donor": "H₂O", "B3LYP-D4_lengths_Å": [2.365], "ωB97M-V_bond_orders": [0.26]}], "ωB97M-V_charges_e": {"Zr": 1.7, "C₆H₄NO₂": -0.49, "OH, on average": -0.45, "H₂O": 0.16}, "most_positive_proton": {"on": "O", "ωB97M-V_charge_e": 0.437, "B3LYP-D4_bond_length_Å": 0.971}, "ωB97M-V_levels_eV": {"highest filled": -10.053, "lowest empty": 0.071}, "ωB97M-V_dipole_D": 13.59, "ωB97M-V_SMD_solvation_energy_kJ_per_mol": -155.4, "CCSD_T1_diagnostic": 0.0161, "B3LYP-D4_zero_point_energy_kJ_per_mol": 401.5, "symmetry_number": 0.5, "searched": {"relaxations by the learned potential": 220, "constitutions ranked by DFT": 32, "forms that DFT began to relax": 9}, "other_forms": [{"form": "[Zr(C₆H₄NO₂)(OH)₃(H₂O)₂]", "spin": "singlet", "shape": "octahedral", "donors": {"carboxyl O of C₆H₄NO₂": 1, "OH": 3, "H₂O": 2}, "free_energy_above_it_with_no_outer_waters_kJ_per_mol": {"ωB97M-V": 31.0, "PBE0-D3(BJ)": 27.8, "r²SCAN-D4": 24.4, "LC-ωPBE-D3(BJ)": 33.0}}, {"form": "[Zr(C₆H₄NO₂)(OH)₃]", "spin": "singlet", "shape": "trigonal bipyramidal", "donors": {"ring N of C₆H₄NO₂": 1, "carboxyl O of C₆H₄NO₂": 1, "OH": 3}, "free_energy_above_it_with_no_outer_waters_kJ_per_mol": {"ωB97M-V": 22.3, "PBE0-D3(BJ)": 14.7, "r²SCAN-D4": 21.4, "LC-ωPBE-D3(BJ)": 17.9}}], "B3LYP-D4_harmonic_wavenumbers_cm⁻¹": "34 51 58 94 108 115 128 141 146 149 173 174 185 186 192 244 264 274 286 295 312 337 382 432 437 458 526 538 564 571 607 656 712 718 778 850 864 936 1013 1044 1051 1071 1110 1152 1195 1304 1333 1381 1471 1507 1569 1628 1652 1675 3206 3216 3226 3231 3751 3831 3838 3843 3847", "B3LYP-D4_atoms_Å": "Zr 0.000 0.000 0.000; N -0.357 1.878 1.464; C -1.014 3.001 1.149; C -1.194 4.036 2.070; C -0.669 3.892 3.355; C 0.015 2.718 3.681; C 0.147 1.734 2.706; C 0.858 0.426 2.960; O 0.869 -0.378 1.948; O 1.367 0.181 4.055; H -1.406 3.073 0.133; H -1.736 4.934 1.774; H -0.792 4.684 4.097; H 0.441 2.560 4.672; O 0.846 -1.610 -0.842; O -0.413 1.233 -1.513; O 2.092 1.096 -0.125; O -1.811 -0.726 0.403; H 1.770 -1.833 -1.014; H -0.231 2.166 -1.683; H 2.835 0.704 0.362; H 2.430 1.301 -1.012; H -2.692 -0.338 0.312", "its_clusters_with_outer_waters": [{"hydrogen_bonds_given_to_the_outer_waters": 5, "hydrogen_bonds_taken_from_them": 5, "ωB97M-V_charge_on_them_e": 0.0, "B3LYP-D4_bonds_to_the_centre_Å": {"carboxyl O of C₆H₄NO₂": [2.186], "ring N of C₆H₄NO₂": [2.403], "OH": [1.988, 2.003, 2.04], "H₂O": [2.294]}, "ωB97M-V_chemical_potential_less_that_with_no_outer_waters_kJ_per_mol": -12.5}], "the_first_cluster's_B3LYP-D4_atoms_Å": "Zr 0.000 0.000 0.000; N -0.538 2.223 0.737; C -0.748 3.274 -0.066; C -1.054 4.540 0.438; C -1.142 4.713 1.819; C -0.924 3.614 2.655; C -0.627 2.386 2.072; C -0.382 1.140 2.889; O -0.127 0.087 2.180; O -0.430 1.161 4.118; H -0.668 3.094 -1.139; H -1.219 5.370 -0.251; H -1.378 5.691 2.243; H -0.984 3.698 3.740; O 0.835 -1.860 -0.056; O 0.254 0.792 -1.805; O 2.104 0.750 0.524; O -1.910 -0.584 -0.149; H 1.771 -2.086 0.125; H 0.825 1.528 -2.124; H 2.559 0.220 1.237; H 2.735 0.765 -0.241; H -2.331 -1.155 0.537; O 1.080 -2.028 3.454; H 0.864 -2.832 2.957; H 0.534 -1.322 3.036; O 3.500 -1.844 -2.534; H 2.588 -2.190 -2.719; H 4.071 -2.186 -3.238; O 0.924 -2.745 -2.649; H 0.416 -2.075 -3.173; H 0.837 -2.428 -1.713; O -2.784 -2.435 1.713; H -2.106 -3.064 1.349; H -3.640 -2.851 1.533; O -0.624 -0.802 -3.849; H -0.316 -0.153 -3.167; H -1.451 -1.168 -3.457; O -0.776 -3.930 0.639; H -0.155 -3.182 0.439; H -1.041 -4.238 -0.254; O 3.342 -0.870 2.279; H 2.604 -1.310 2.760; H 3.566 -1.504 1.563; O -1.287 -4.339 -2.114; H -0.444 -3.926 -2.420; H -1.395 -5.147 -2.636; O 3.758 0.723 -1.627; H 3.688 -0.182 -2.022; H 4.700 0.864 -1.453; O 3.583 -2.587 0.113; H 3.696 -2.385 -0.846; H 3.727 -3.541 0.202; O -2.744 -1.918 -2.409; H -2.468 -1.435 -1.591; H -2.351 -2.811 -2.312; O 2.093 2.664 -2.659; H 2.124 3.427 -2.063; H 2.796 2.056 -2.333"}], "run_times": ["a search by a learned potential (OrbMol-v2, with a cheap continuum), with single points by B3LYP-D4 in C-PCM water in PySCF, 3 runs (3 to 21 atoms): 18 to 189 s each on 8 vCPUs (AMD EPYC).", "relaxation of the likeliest forms by B3LYP-D4 in C-PCM water, in PySCF (18 atoms): 296 s on 8 vCPUs (Intel Xeon).", "a search by a learned potential (OrbMol-v2, with a cheap continuum), with single points and forces by B3LYP-D4 in C-PCM water in PySCF, 2 runs (14 to 21 atoms): 185 to 198 s each on 8 vCPUs (AMD EPYC, Intel Xeon).", "relaxation of the likeliest forms by B3LYP-D4 in C-PCM water, in PySCF, 3 runs (3 to 14 atoms): 17 to 112 s each on 4 vCPUs (AMD EPYC).", "vibrations by B3LYP-D4 in C-PCM water, in PySCF, 3 runs (3 to 14 atoms): 5 to 304 s each on 4 vCPUs (AMD EPYC, Intel Xeon).", "def2-TZVPD single points in PySCF, in four functionals in SMD water, and in ωB97M-V also in C-PCM and a vacuum, 7 runs (3 to 20 atoms): 11 to 746 s each on 4 vCPUs (AMD EPYC).", "vibrations by B3LYP-D4 in C-PCM water, in PySCF, 5 runs (15 to 26 atoms): 212 to 1,047 s each on 16 vCPUs (AMD EPYC).", "a search for forms with more bound waters by a learned potential (OrbMol-v2, with a cheap continuum), with single points by B3LYP-D4 in C-PCM water in PySCF, 2 runs (21 to 29 atoms): 81 to 245 s each on 8 vCPUs (Intel Xeon).", "a search of outer waters by a learned potential (OrbMol-v2, with a cheap continuum), 7 runs (50 to 59 atoms): 617 to 1,292 s each on 32 vCPUs (AMD EPYC, Intel Xeon).", "relaxation with outer waters by B3LYP-D4 in C-PCM water, in PySCF, 11 runs (50 to 59 atoms): 617 to 1,664 s each on 16 vCPUs (AMD EPYC, Intel Xeon).", "a search of outer waters by a learned potential (OrbMol-v2, with a cheap continuum), with a closed-shell stand-in for the centre, 4 runs (51 to 59 atoms): 748 to 1,561 s each on 32 vCPUs (AMD EPYC, Intel Xeon).", "vibrations with outer waters by B3LYP-D4 in C-PCM water, in PySCF, 15 runs (50 to 59 atoms): 1,155 to 2,465 s each on 32 vCPUs (AMD EPYC, Intel Xeon).", "def2-TZVPD single points in PySCF, in three functionals in SMD water, 6 runs (50 to 51 atoms): 861 to 1,027 s each on 16 vCPUs (AMD EPYC, Intel Xeon).", "a search by a learned potential (OrbMol-v2, with a cheap continuum), with single points and forces by B3LYP-D4 in C-PCM water in PySCF (32 atoms): 787 s on 16 vCPUs (Intel Xeon).", "relaxation of the likeliest forms by B3LYP-D4 in C-PCM water, in PySCF (29 atoms): 843 s on 16 vCPUs (AMD EPYC).", "def2-TZVPD single points in PySCF, in four functionals in SMD water, and in ωB97M-V also in C-PCM and a vacuum, 3 runs (23 to 26 atoms): 624 to 841 s each on 8 vCPUs (AMD EPYC, Intel Xeon).", "def2-TZVPD single points in PySCF, in three functionals in SMD water (59 atoms): 1,051 s on 32 vCPUs (AMD EPYC)."]}